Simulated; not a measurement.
{"formula": "Mn2CuGa4", "space_group": "I4/mmm", "property": "plasma frequency and Fermi velocity", "method": {"name": "r²SCAN", "program": "The DFT code and BoltzTraP2 26.3.1", "known_error": "In our tests on 28 metals, its plasma frequencies missed the measured ones by 13% in the median and were mostly too high, most of all in the magnets Fe and FeSn, at 1.7 and 2.6 times the measured."}, "notes": ["BoltzTraP2 interpolated the bands from 1183 irreducible k-points. The sums over the Fermi surface are at 300 K, without spin–orbit coupling. The plasma frequency is Drude's, unscreened. All electrons are taken to have one mean free path λ, which isn't calculated. Correlations that make electrons heavier are left out.", "These are the figures of the magnetic order that is given, and can change much with that order.", "The remaining notes are on the crystal's structure and ground state.", "r²SCAN can give a metal moments that are too large, or that the real one lacks, and can choose the wrong order."], "caution": "The crystal's structure or ground state is in some doubt; see the notes after the results.", "structure": {"cell": {"a": 6.068, "c": 5.704}, "sites": [["Mn", "4c", 0, 0.5, 0], ["Cu", "2a", 0, 0, 0], ["Ga", "8f", 0.25, 0.25, 0.25]], "relaxed_in": "r²SCAN", "starting_structure": "a calculated one from the Alexandria database"}, "values": {"plasma_frequency_eV": 5.55, "rms_fermi_velocity_1e5_m_per_s": 7.61, "resistivity_times_mean_free_path_1e-16_ohm_m2": 13.1, "lowest_plasma_frequency_eV": 5.47, "highest_plasma_frequency_eV": 5.69, "resistivity_times_mean_free_path_along_best_axis_1e-16_ohm_m2": 11.9, "resistivity_times_mean_free_path_along_worst_axis_1e-16_ohm_m2": 13.9, "spin_polarisation_of_current_percent": 35}, "ground_state": {"method": "r²SCAN", "program": "dft", "energy_above_hull_meV_per_atom": 79, "magnetic_order": "ferromagnetic", "kind_of_order_is_decided_in_this_method": false}, "notes_on_the_results": {"notes": ["The plasma frequency is 5.47 eV in the ab plane and 5.69 along c, with a root mean square of 5.55.", "The resistivity times λ is 13.9 × 10⁻¹⁶ Ω m² in the ab plane and 11.9 along c, with a harmonic mean of 13.1.", "The mean plasma frequency is 4.56 eV for the majority spin and 3.16 eV for the minority spin, which add in squares. In these sums the two spins have 0.16 and 0.15 states per eV and atom, with root-mean-square velocities of 8.75 and 6.21 × 10⁵ m/s. With one relaxation time, the current's spin polarisation is 35%, in favour of the majority spin.", "The remaining notes are on the crystal's structure and ground state.", "The magnetic order is undecided, since the lowest states are too close to rank with confidence."]}, "run_times": {"this_property": ["r²SCAN single point with band energies, 8 runs (7 atoms, 768 k-points, spin-polarised): from 8 s (bands at 75 k-points) to 23 s (bands at 592 k-points) on 16 vCPUs, summing to 2.2 min.", "BoltzTraP2, band interpolation and Boltzmann transport, 4 runs (7 atoms): from 20 s (7 bands, 75 irreducible k-points) to 31 s (9 bands, 1,183 irreducible k-points) on 4 vCPUs (Intel Xeon), summing to 97 s.", "Together these used 42 vCPU-minutes."]}}